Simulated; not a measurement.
{"formula": "Zn2MoO4(SeO3)", "space_group": "P2_1", "property": "Bader charges", "method": {"name": "r²SCAN, with Bader's analysis of the density", "program": "our DFT code", "known_error": "In our tests on over 100 crystals, our DFT code's and VASP's mean charges of an element differed by 0.01 e in the median, and by about 0.3 e at most, in perchlorates, where our DFT code's match a calculation with all the electrons."}, "notes": ["Sites are numbered by element in the order of the structure's list, and are given only where an element's atoms differ by 0.05 e or more.", "A Bader charge is not an oxidation state: in a salt it's usually smaller, and in an alloy it also counts how the atoms share the space.", "Our own script averages the atoms' charges, and gives any maximum of the density on a bond between two like atoms of a non-metal or metalloid to those atoms.", "The remaining notes are on the crystal's structure and ground state.", "In a wide-gap oxide of Ti, V, Nb, Ta, Mo or W, the gap in r²SCAN is typically 0 to 15% below the measured edge of absorption, by our tests."], "structure": {"cell": {"a": 5.147, "b": 8.314, "c": 7.232, "beta": 98.66}, "sites": [["Zn", "2a", 0.0342, 0, 0.2727], ["Zn", "2a", 0.4398, 0.1767, 0.985], ["Mo", "2a", 0.4274, 0.6648, 0.4836], ["Se", "2a", 0.0389, 0.8784, 0.8854], ["O", "2a", 0.1666, 0.3426, 0.9513], ["O", "2a", 0.2042, 0.6992, 0.8797], ["O", "2a", 0.2213, 0.5136, 0.552], ["O", "2a", 0.2518, 0.8459, 0.4498], ["O", "2a", 0.2592, 0.9774, 0.0489], ["O", "2a", 0.2942, 0.1871, 0.3385], ["O", "2a", 0.4784, 0.1088, 0.7328]], "relaxed_in": "r²SCAN", "starting_structure": "a measured one from the Crystallography Open Database"}, "values": {"mean_charges_e": {"Zn": 1.43, "Mo": 2.75, "Se": 2.11, "O": -1.1}, "charges_of_unlike_sites_e": {"O1": -1.15, "O2": -1.16, "O3": -1.04, "O4": -1.04, "O5": -1.16, "O6": -1.08, "O7": -1.07}, "mean_basin_volumes_Å3": {"Zn": 9.8, "Mo": 10.8, "Se": 15.4, "O": 15.3}}, "ground_state": {"method": "r²SCAN", "program": "our DFT code", "energy_above_hull_meV_per_atom": 0, "magnetic_order": "none"}, "run_times": {"this_property": ["Our DFT code, r²SCAN single point with Bader charges (22 atoms, 126 k-points): 18 s on 16 vCPUs (AMD EPYC)."]}}